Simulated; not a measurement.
{"formula": "Hf3Fe4Al", "space_group": "P4/mmm", "property": "plasma frequency and Fermi velocity", "method": {"name": "r²SCAN", "program": "The DFT code and BoltzTraP2 26.3.1", "known_error": "In our tests on 28 metals, its plasma frequencies missed the measured ones by 13% in the median and were mostly too high, most of all in the magnets Fe and FeSn, at 1.7 and 2.6 times the measured."}, "notes": ["BoltzTraP2 interpolated the bands from 1518 irreducible k-points. The sums over the Fermi surface are at 300 K, without spin–orbit coupling. The plasma frequency is Drude's, unscreened. All electrons are taken to have one mean free path λ, which isn't calculated. Correlations that make electrons heavier are left out.", "These are the figures of the magnetic order that is given, and can change much with that order.", "The remaining notes are on the crystal's structure and ground state.", "r²SCAN puts the magnetic metals Cr, Fe and Co too low in energy beside many of their compounds, so one that has been made can seem unstable, most of all where that element is among its competing phases.", "r²SCAN can give a metal moments that are too large, or that the real one lacks, and can choose the wrong order."], "structure": {"cell": {"a": 3.167, "c": 11.936}, "sites": [["Hf", "1a", 0, 0, 0], ["Hf", "2g", 0, 0, 0.2592], ["Fe", "2h", 0.5, 0.5, 0.1312], ["Fe", "2h", 0.5, 0.5, 0.3994], ["Al", "1b", 0, 0, 0.5]], "relaxed_in": "r²SCAN", "starting_structure": "a calculated one from the Alexandria database"}, "values": {"plasma_frequency_eV": 3.09, "rms_fermi_velocity_1e5_m_per_s": 4.18, "resistivity_times_mean_free_path_1e-16_ohm_m2": 23.8, "lowest_plasma_frequency_eV": 1.2, "highest_plasma_frequency_eV": 3.69, "resistivity_times_mean_free_path_along_best_axis_1e-16_ohm_m2": 17.3, "resistivity_times_mean_free_path_along_worst_axis_1e-16_ohm_m2": 99.1}, "ground_state": {"method": "r²SCAN", "program": "dft", "energy_above_hull_meV_per_atom": 168, "magnetic_order": "antiferromagnetic"}, "notes_on_the_results": {"notes": ["The plasma frequency is 3.69 eV in the ab plane and 1.20 along c, with a root mean square of 3.09. On their own k-mesh, these sums have 0.31 states per eV and atom at the Fermi level.", "The resistivity times λ is 17.3 × 10⁻¹⁶ Ω m² in the ab plane and 99.1 along c, with a harmonic mean of 23.8."]}, "run_times": {"this_property": ["r²SCAN single point with band energies, 13 runs (16 atoms, 484 k-points, spin-polarised): from 26 s (bands at 55 k-points) to 2.9 min (bands at 380 k-points) on 16 vCPUs, summing to 21 min.", "BoltzTraP2, band interpolation and Boltzmann transport, 5 runs (16 atoms, 28 bands): from 10 s (55 irreducible k-points) to 35 s (1,518 irreducible k-points) on 4 vCPUs (AMD EPYC), summing to 88 s.", "Together these used 5.6 vCPU-hours."]}}